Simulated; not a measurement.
{"formula": "C10H11NO2", "space_group": "P2_1", "property": "electric field gradients and quadrupole couplings", "method": {"name": "r²SCAN+rVV10", "program": "dft", "known_error": "In our tests on 74 crystals, 83 quadrupole couplings of various elements lay typically 10% from the measured ones, and within 25% four times in five, though small ones can be far off."}, "notes": ["The gradients are for atoms at rest. Vzz is the tensor's principal value of largest size. A coupling is the size of eQVzz/h, for the isotope's tabulated quadrupole moment Q (Stone, IAEA, INDC(NDS)-0833, 2021). A site's number counts its element's sites in the structure's order.", "Our tests had no ²H, and no ¹⁴N in a molecule. Where water or a CH₃, NH₃ or NH₄ group turns, a measured coupling is an average, and can be far smaller.", "The remaining notes are on the crystal's structure and ground state.", "In a crystal of molecules, the gap in r²SCAN+rVV10 was typically 35 to 45% narrower than by G₀W₀ in our tests."], "caution": "Some of these results are doubtful; see the notes after them.", "values": {"sites": {"C1": {"Vzz_1e21_V_per_m2": 2.24, "asymmetry": 0.53}, "C2": {"Vzz_1e21_V_per_m2": -4.0, "asymmetry": 0.03}, "C3": {"Vzz_1e21_V_per_m2": 1.0, "asymmetry": 0.7}, "C4": {"Vzz_1e21_V_per_m2": 4.56, "asymmetry": 0.34}, "C5": {"Vzz_1e21_V_per_m2": -1.02, "asymmetry": 0.12}, "C6": {"Vzz_1e21_V_per_m2": 4.64, "asymmetry": 0.26}, "C7": {"Vzz_1e21_V_per_m2": 1.02, "asymmetry": 0.97}, "C8": {"Vzz_1e21_V_per_m2": -4.49, "asymmetry": 0.42}, "C9": {"Vzz_1e21_V_per_m2": 0.9, "asymmetry": 0.7}, "C10": {"Vzz_1e21_V_per_m2": -0.64, "asymmetry": 0.8}, "H1": {"Vzz_1e21_V_per_m2": 2.75, "asymmetry": 0.04, "isotope": "2H", "quadrupole_coupling_size_MHz": 0.19, "highest_NQR_line_MHz": 0.144}, "H2": {"Vzz_1e21_V_per_m2": 2.52, "asymmetry": 0.06, "isotope": "2H", "quadrupole_coupling_size_MHz": 0.174, "highest_NQR_line_MHz": 0.133}, "H3": {"Vzz_1e21_V_per_m2": 2.63, "asymmetry": 0.03, "isotope": "2H", "quadrupole_coupling_size_MHz": 0.182, "highest_NQR_line_MHz": 0.138}, "H4": {"Vzz_1e21_V_per_m2": 2.71, "asymmetry": 0.02, "isotope": "2H", "quadrupole_coupling_size_MHz": 0.187, "highest_NQR_line_MHz": 0.141}, "H5": {"Vzz_1e21_V_per_m2": 2.69, "asymmetry": 0.07, "isotope": "2H", "quadrupole_coupling_size_MHz": 0.186, "highest_NQR_line_MHz": 0.142}, "H6": {"Vzz_1e21_V_per_m2": 2.74, "asymmetry": 0.03, "isotope": "2H", "quadrupole_coupling_size_MHz": 0.189, "highest_NQR_line_MHz": 0.143}, "H7": {"Vzz_1e21_V_per_m2": 2.71, "asymmetry": 0.04, "isotope": "2H", "quadrupole_coupling_size_MHz": 0.187, "highest_NQR_line_MHz": 0.142}, "H8": {"Vzz_1e21_V_per_m2": 2.61, "asymmetry": 0.03, "isotope": "2H", "quadrupole_coupling_size_MHz": 0.18, "highest_NQR_line_MHz": 0.136}, "H9": {"Vzz_1e21_V_per_m2": 2.74, "asymmetry": 0.04, "isotope": "2H", "quadrupole_coupling_size_MHz": 0.19, "highest_NQR_line_MHz": 0.144}, "H10": {"Vzz_1e21_V_per_m2": 2.76, "asymmetry": 0.04, "isotope": "2H", "quadrupole_coupling_size_MHz": 0.191, "highest_NQR_line_MHz": 0.145}, "H11": {"Vzz_1e21_V_per_m2": 2.74, "asymmetry": 0.03, "isotope": "2H", "quadrupole_coupling_size_MHz": 0.189, "highest_NQR_line_MHz": 0.143}, "O1": {"Vzz_1e21_V_per_m2": -16.6, "asymmetry": 0.01, "isotope": "17O", "quadrupole_coupling_size_MHz": 10.3, "highest_NQR_line_MHz": 3.08}, "O2": {"Vzz_1e21_V_per_m2": 15.3, "asymmetry": 0.6, "isotope": "17O", "quadrupole_coupling_size_MHz": 9.45, "highest_NQR_line_MHz": 2.67}, "N": {"Vzz_1e21_V_per_m2": -7.92, "asymmetry": 0.07, "Vzz_axis": "towards a neighbouring C", "isotope": "14N", "quadrupole_coupling_size_MHz": 3.91, "highest_NQR_line_MHz": 3.0}}}, "structure": {"cell": {"a": 8.286, "b": 5.482, "c": 9.58, "beta": 108.26}, "sites": [["C", "2a", 0.0481, 0.0066, 0.2956], ["C", "2a", 0.0609, 0.7622, 0.3553], ["C", "2a", 0.1538, 0.8554, 0.0854], ["C", "2a", 0.1686, 0.0474, 0.2059], ["C", "2a", 0.3183, 0.7197, 0.1448], ["C", "2a", 0.3756, 0.509, 0.0864], ["C", "2a", 0.3776, 0, 0.6735], ["C", "2a", 0.4179, 0.8367, 0.266], ["C", "2a", 0.406, 0.2706, 0.6487], ["C", "2a", 0.4434, 0.9304, 0.8361], ["H", "2a", 0.0416, 0.7414, 0.0704], ["H", "2a", 0.0818, 0.5322, 0.7787], ["H", "2a", 0.0712, 0.1396, 0.3844], ["H", "2a", 0.1433, 0.9408, -0.0205], ["H", "2a", 0.1528, 0.2338, 0.1649], ["H", "2a", 0.2424, 0.9576, 0.6296], ["H", "2a", 0.3195, 0.3848, 0.687], ["H", "2a", 0.3667, 0.0227, 0.8953], ["H", "2a", 0.3807, 0.3126, 0.5325], ["H", "2a", 0.4335, 0.7344, 0.8519], ["H", "2a", 0.443, 0.8907, 0.6123], ["O", "2a", 0.2853, 0.4009, 0.9756], ["O", "2a", 0.3448, 0.0313, 0.3054], ["N", "2a", 0.0727, 0.5664, 0.4019]], "relaxed_in": "r²SCAN+rVV10", "starting_structure": "a measured one from the Crystallography Open Database"}, "ground_state": {"method": "r²SCAN+rVV10", "program": "dft", "energy_above_hull_meV_per_atom": 206, "magnetic_order": "none"}, "notes_on_the_results": {"notes": ["Among the atoms of N, Vzz lies along 2 different directions.", "By Löwdin's projections, N's p orbital along the axis of Vzz holds 1.49 electrons, and the two across it 1.13 each on average. These counts move charge from anions to cations, so they compare only between sites with like neighbours, and to about 0.03 electron. In our tests such counts followed large changes of a gradient, but not always those of about 10%.", "Where the asymmetry is near 1, Vzz's sign and axis say little.", "The remaining notes are on the crystal's structure and ground state.", "Its volume ends 9% smaller than in the measured structure from which it began. The calculation leaves out thermal and zero-point expansion."]}, "run_times": {"this_property": ["r²SCAN+rVV10 single point with electric field gradients (48 atoms, 96 k-points): 24 s on 16 vCPUs (AMD EPYC).", "r²SCAN+rVV10 single point (48 atoms, 96 k-points): 35 s on 16 vCPUs (AMD EPYC).", "Together these used 16 vCPU-minutes."]}}